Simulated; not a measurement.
{"formula": "Cs2SnI6", "space_group": "Fm-3m", "property": "the optical frequencies, with the atoms that move in each", "method": {"name": "lattice dynamics at Γ, starting from the crystal as relaxed in LAK", "program": "VASP 6.6.1", "run_in": "LAK", "as_run": ["VASP calculated the vibrations at Γ from displacements in LAK, for the relaxed crystal."], "in_general": "The harmonic frequencies at the zone centre of the primitive cell are calculated in the ground state's own method and magnetic order, for a metal or an insulator. They leave out the longitudinal shift, anharmonicity and the rest of the zone, so they can't show that a crystal is stable. Against 15 or more crystals' measurements, r²SCAN's and HSE06's highest frequency was typically 2 or 3% off, more if soft. Our DFT code gives the force constants, or VASP the forces on displaced atoms, from which our own scripts take them. The scripts impose the crystal's symmetry and the acoustic sum rule, and find the modes."}, "notes": ["VASP calculated the vibrations at Γ from displacements in LAK, for the relaxed crystal."], "caution": "Some of these results are doubtful; see the notes after them.", "values": {"lowest_optical_vibration_at_Γ_in_cm⁻¹": 9, "highest_vibration_at_Γ_without_the_longitudinal_shift_in_cm⁻¹": 153}, "structure": {"cell": {"a": 11.86}, "sites": [["Cs", "8c", 0.25, 0.25, 0.25], ["Sn", "4a", 0, 0, 0], ["I", "24e", 0.246, 0, 0]], "relaxed_in": "LAK", "starting_structure": "a measured one from the Crystallography Open Database"}, "notes_on_the_results": {"notes": ["Optical vibrations at Γ in cm⁻¹, each with the element that has the largest share of its kinetic energy: 9 (×3, 100% I), 37 (×3, 95% Cs), 41 (×3, 75% Cs), 49 (×3, 100% I), 74 (×3, 95% I), 81 (×3, 84% I), 89 (×2, 100% I), 123 (100% I), 153 (×3, 70% Sn). In a polar crystal these are the transverse frequencies.", "The lowest frequency is too near zero to tell whether the crystal would distort, since for such a vibration a real one under 20 cm⁻¹ can't be told from an imaginary one.", "Each element's frequency in cm⁻¹, if one of its atoms moved in every primitive cell, all in step, with the other atoms held, as a root mean square over sites and directions: Cs 38, Sn 132 and I 72. The root mean square of all the frequencies at Γ, with the three acoustic ones as zero, is 75 cm⁻¹."], "on_the_method": {"caveats": ["The lowest frequency is too near zero to tell whether the crystal would distort, since for such a vibration a real one under 20 cm⁻¹ can't be told from an imaginary one."]}}, "run_times": {"this_calculation": ["VASP, LAK forces in one displaced cell for Γ phonons, 16 runs (9 atoms): from 2.1 min (5×5×5 k-mesh) to 7.7 min (7×7×7 k-mesh) on 16 vCPUs, summing to 62 min."]}}